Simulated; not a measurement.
{"formula": "K2CdBr2F2", "space_group": "I4/mmm", "property": "band gap", "method": {"name": "HSE06, without phonons or spin–orbit coupling, but for the values that name the coupling", "program": "dft"}, "notes": ["The change that spin–orbit coupling makes to the gap is from HSE06 made self-consistent with it.", "Coordinates of k are in the reciprocal axes of the conventional cell."], "structure": {"cell": {"a": 4.521, "c": 15.849}, "sites": [["K", "4e", 0, 0, 0.3815], ["Cd", "2a", 0, 0, 0], ["Br", "4e", 0, 0, 0.1686], ["F", "4c", 0, 0.5, 0]], "relaxed_in": "r²SCAN+rVV10", "starting_structure": "a calculated one from the Alexandria database"}, "values": {"band_gap_eV": 4.7, "gap_type": "indirect", "valence_top_at": "zone-boundary point k = (0, 0, 1)", "conduction_bottom_at": "Γ", "least_direct_gap_eV": 4.75, "least_direct_gap_at": "Γ", "band_gap_with_spin_orbit_eV": 4.53, "least_direct_gap_with_spin_orbit_eV": 4.58}, "ground_state": {"method": "r²SCAN+rVV10", "program": "dft", "energy_above_hull_meV_per_atom": 0, "band_gap_eV": 3.93, "magnetic_order": "none"}, "notes_on_the_results": {"on_the_method": {"known_error": "In our tests on ten ionic halides to which it gave 4 to 6 eV, HSE06 was 1.1 to 2.6 eV narrower than the measured band gap."}}, "run_times": {"this_property": ["HSE06 single point with band energies (7 atoms, 32 k-points, bands at 5 k-points): 12 s on 16 vCPUs (Intel Xeon).", "r²SCAN+SOC single point with band energies (7 atoms, 36 k-points, with a search for the band edges over many further k-points): 9 s on 16 vCPUs (Intel Xeon).", "HSE06+SOC single point (7 atoms, 32 k-points): 27 s on 16 vCPUs (Intel Xeon).", "r²SCAN single point, 2 runs (7 atoms): 6 s (243 k-points) and 8 s (75 k-points) on 4 vCPUs (Intel Xeon).", "r²SCAN single point with band energies, 2 runs (7 atoms, 75 k-points): 4 s (bands at 6 k-points) and 13 s (bands at 55 k-points) on 4 vCPUs (Intel Xeon).", "Together these used 15 vCPU-minutes."]}}